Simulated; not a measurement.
{"material": "amorphous Y₀.₆Lu₀.₄O₁.₅ on GaP", "family": "amorphous insulators on silicon, germanium and other cubic channels", "design": {"channel": "GaP", "host": "Y", "guest": "Lu", "share": 0.4, "nitrogen": 0}, "what": "one periodic stack of amorphous Y₀.₆Lu₀.₄O₁.₅ and GaP(001), with two interfaces", "formula": "Ga48Lu18Y28O81P40", "method": "A stack is periodic, with two abrupt interfaces on GaP(001), and has no native oxide, interlayer, hydrogen or fixed charge. Both of the channel's faces end in Ga. The insulator has just enough extra anions to take the electrons of the faces' cut bonds. The insulator was melted and quenched between the faces by the learned potential PET-MAD, with every mass set to 25 u, under restraints that keep the channel whole, its back bonds free of anions, the anions apart and the film unpolarised. Then r²SCAN relaxed it for up to about eight steps at one k-point, with the channel's inner planes held, and lined up the two sides by the potentials at their atoms. The insulator's edges are medians over 6 cells of the glass alone, which PET-MAD quenched and r²SCAN relaxed. They are from PBE0 with 1/ε∞ of exact exchange, in one snapshot of PET-MAD's zero-point and 300 K vibrations. The channel's edges are HSE06's at r²SCAN's lattice, with the valence edge raised as spin–orbit coupling raises r²SCAN's. The code is our DFT code, but for the channel's lattice and spin–orbit shift and the glass's ε∞, which are VASP's.", "check_against_measurements": {"summary": "This method failed its check, against internal photoemission from one group on 12 channels and photoemission from seven groups on silicon. Between channels, a change in the insulator's conduction edge over the channel's valence edge was 0.68 eV off (root mean square), where 0.5 was allowed and predicting no change gives 0.70. A change of insulator was 0.69 eV off for electrons, against 0.64, and 0.87 for holes, against 0.92. Without silica, both were about twice as far off as predicting no change. Against internal photoemission, the conduction edges of insulators other than silica lay 0.5 eV too low on silicon, on average, and 0.5 eV too high on germanium. Barriers for holes were 0.7 eV too high on average, and Al₂O₃'s and HfO₂'s on silicon 0.9 to 2.3 eV too high. Nine of the alloy channels weren't compared, SiGe among them. The channel's gap, which the barrier for electrons subtracts, is unchecked, as are the density, the permittivity and the bonds.", "properties": {}}, "caveats": ["The potential feels no long-range field, and it sets where the ions near the interface end up, and so the interface's dipole. Melting eight pairs again in r²SCAN moved their mean barriers by up to 0.7 eV, and the standard errors leave that out.", "A stack has a gap if r²SCAN gives it over 0.3 eV at its one k-point. The others are averaged in, and the mean is unsound if they are the majority.", "By our own rule, a cell is partly crystallised if its cations' strongest Bragg peak is over half a perfect crystal's. Glassy ones have 0.15 to 0.4 of it, and some lie between.", "The hybrid's gaps of these glasses can miss those of real films by about 2 eV either way. Silica's is 9.9 eV against a measured 8.9 (Afanas'ev and Stesmans, 2000)."], "this_stack": {"electron_barrier_ev": 0.978, "hole_barrier_ev": 2.212, "r2scan_gap_at_one_k_point_ev": 2.262}, "mean_of_all_stacks": {"electron_barrier_ev": 1.122, "hole_barrier_ev": 2.069, "percent_with_a_gap": 100.0}, "partly_crystallised": false, "strongest_bragg_peak_of_the_cations": 0.436, "mean_atom_of_the_channel_faces": {"bonds_to_insulator_anions": 2.0, "bonds_to_insulator_cations": 0.0, "bonds_along_the_face": 0.0, "share_with_under_four_bonds": 0.0}, "largest_force_left_ev_angstrom": 0.059, "quench_ps": 13.8, "structure_from_learned_potential": {"lattice_angstrom": [[10.9, 0.0, 0.0], [0.0, 10.9, 0.0], [0.0, 0.0, 31.54]], "sites_fractional": [["Ga", 0.9779, 0.9951, 0.4294], ["Ga", 0.2808, 0.2506, 0.4331], ["Ga", 0.0346, 0.5173, 0.4315], ["Ga", 0.2303, 0.7535, 0.429], ["Ga", 0.5327, 0.0178, 0.4393], ["Ga", 0.7435, 0.2368, 0.4336], ["Ga", 0.4703, 0.5059, 0.4329], ["Ga", 0.7668, 0.7633, 0.4299], ["P", 0.1363, 0.3687, 0.3896], ["P", 0.3871, 0.1137, 0.3915], ["P", 0.1187, 0.8856, 0.3864], ["P", 0.3686, 0.6376, 0.3879], ["P", 0.6261, 0.3858, 0.3945], ["P", 0.8744, 0.1322, 0.3864], ["P", 0.6278, 0.8783, 0.3898], ["P", 0.8795, 0.6187, 0.3906], ["Ga", 0.0047, 0.2537, 0.3451], ["Ga", 0.2539, 0.0032, 0.3456], ["Ga", 0.9987, 0.7488, 0.3456], ["Ga", 0.2522, 0.501, 0.3448], ["Ga", 0.505, 0.2545, 0.3485], ["Ga", 0.75, 0.0005, 0.345], ["Ga", 0.5041, 0.7557, 0.3458], ["Ga", 0.75, 0.4992, 0.3472], ["P", 0.125, 0.125, 0.3024], ["P", 0.375, 0.375, 0.3024], ["P", 0.125, 0.625, 0.3024], ["P", 0.375, 0.875, 0.3024], ["P", 0.625, 0.125, 0.3024], ["P", 0.875, 0.375, 0.3024], ["P", 0.625, 0.625, 0.3024], ["P", 0.875, 0.875, 0.3024], ["Ga", 0.0, 0.0, 0.2592], ["Ga", 0.25, 0.25, 0.2592], ["Ga", 0.0, 0.5, 0.2592], ["Ga", 0.25, 0.75, 0.2592], ["Ga", 0.5, 0.0, 0.2592], ["Ga", 0.75, 0.25, 0.2592], ["Ga", 0.5, 0.5, 0.2592], ["Ga", 0.75, 0.75, 0.2592], ["P", 0.125, 0.375, 0.216], ["P", 0.375, 0.125, 0.216], ["P", 0.125, 0.875, 0.216], ["P", 0.375, 0.625, 0.216], ["P", 0.625, 0.375, 0.216], ["P", 0.875, 0.125, 0.216], ["P", 0.625, 0.875, 0.216], ["P", 0.875, 0.625, 0.216], ["Ga", 0.0, 0.25, 0.1728], ["Ga", 0.25, 0.0, 0.1728], ["Ga", 0.0, 0.75, 0.1728], ["Ga", 0.25, 0.5, 0.1728], ["Ga", 0.5, 0.25, 0.1728], ["Ga", 0.75, 0.0, 0.1728], ["Ga", 0.5, 0.75, 0.1728], ["Ga", 0.75, 0.5, 0.1728], ["P", 0.125, 0.125, 0.1296], ["P", 0.375, 0.375, 0.1296], ["P", 0.125, 0.625, 0.1296], ["P", 0.375, 0.875, 0.1296], ["P", 0.625, 0.125, 0.1296], ["P", 0.875, 0.375, 0.1296], ["P", 0.625, 0.625, 0.1296], ["P", 0.875, 0.875, 0.1296], ["Ga", 0.9979, 0.0048, 0.0866], ["Ga", 0.2521, 0.2555, 0.0845], ["Ga", 0.9971, 0.5025, 0.085], ["Ga", 0.2485, 0.7542, 0.0856], ["Ga", 0.501, 0.9966, 0.0868], ["Ga", 0.7525, 0.2505, 0.0856], ["Ga", 0.4953, 0.4973, 0.0857], ["Ga", 0.7539, 0.7438, 0.0855], ["P", 0.1312, 0.3932, 0.0413], ["P", 0.3777, 0.1198, 0.043], ["P", 0.1268, 0.8892, 0.0427], ["P", 0.3646, 0.6212, 0.042], ["P", 0.6216, 0.3708, 0.042], ["P", 0.8781, 0.1284, 0.0406], ["P", 0.6269, 0.8697, 0.0443], ["P", 0.8695, 0.6177, 0.0375], ["Ga", 0.0171, 0.2533, 0.0022], ["Ga", 0.2266, 0.0364, 0.997], ["Ga", 0.9978, 0.7636, 0.0036], ["Ga", 0.2221, 0.5436, 0.9896], ["Ga", 0.5305, 0.2129, 0.0013], ["Ga", 0.76, 0.9846, 0.001], ["Ga", 0.5032, 0.736, 0.0045], ["Ga", 0.7071, 0.5111, 0.994], ["Y", 0.884, 0.4269, 0.9072], ["O", 0.0486, 0.7742, 0.6337], ["O", 0.1053, 0.6848, 0.5457], ["O", 0.7131, 0.4259, 0.9436], ["O", 0.2753, 0.4723, 0.9394], ["O", 0.9128, 0.8708, 0.5521], ["Y", 0.6508, 0.9729, 0.8522], ["Y", 0.0525, 0.6308, 0.8546], ["O", 0.2694, 0.2308, 0.7639], ["Lu", 0.3672, 0.3989, 0.7318], ["Lu", 0.0386, 0.2354, 0.4887], ["O", 0.5261, 0.6394, 0.6498], ["O", 0.5139, 0.3799, 0.8527], ["Y", 0.1664, 0.6265, 0.7626], ["O", 0.491, 0.3379, 0.6729], ["O", 0.5678, 0.9847, 0.613], ["O", 0.7557, 0.3716, 0.7785], ["Lu", 0.1337, 0.584, 0.6539], ["Lu", 0.3064, 0.6597, 0.5316], ["O", 0.6165, 0.8402, 0.8025], ["Y", 0.1393, 0.3151, 0.8113], ["O", 0.0185, 0.6309, 0.7118], ["Lu", 0.8718, 0.8219, 0.9092], ["Y", 0.3881, 0.7312, 0.6963], ["Y", 0.6574, 0.3032, 0.716], ["Y", 0.4293, 0.2009, 0.8151], ["O", 0.8803, 0.633, 0.8904], ["Y", 0.6673, 0.6488, 0.6983], ["O", 0.4506, 0.5691, 0.4872], ["O", 0.6811, 0.8686, 0.913], ["O", 0.4054, 0.2654, 0.5856], ["Lu", 0.0469, 0.9519, 0.8308], ["O", 0.0046, 0.276, 0.553], ["O", 0.2285, 0.95, 0.8145], ["O", 0.8465, 0.9117, 0.8474], ["Lu", 0.824, 0.2231, 0.8141], ["O", 0.0075, 0.1547, 0.8169], ["Y", 0.0379, 0.8168, 0.4993], ["O", 0.0573, 0.0305, 0.4809], ["O", 0.2649, 0.5602, 0.708], ["O", 0.5002, 0.6288, 0.848], ["O", 0.1702, 0.0423, 0.5758], ["O", 0.9944, 0.3403, 0.9529], ["O", 0.5105, 0.5613, 0.7378], ["O", 0.2506, 0.8231, 0.4835], ["O", 0.0441, 0.4302, 0.4805], ["O", 0.3928, 0.3636, 0.4491], ["Y", 0.8922, 0.4812, 0.7437], ["Y", 0.961, 0.8255, 0.6936], ["Lu", 0.5115, 0.7795, 0.5995], ["O", 0.4229, 0.7862, 0.9554], ["Y", 0.3045, 0.9938, 0.5165], ["O", 0.4609, 0.2325, 0.9491], ["Y", 0.3944, 0.8192, 0.8185], ["O", 0.8949, 0.2885, 0.7091], ["Lu", 0.8784, 0.7109, 0.5935], ["O", 0.803, 0.8861, 0.7346], ["O", 0.8483, 0.2748, 0.4771], ["O", 0.7924, 0.7576, 0.6534], ["O", 0.3503, 0.8402, 0.5638], ["O", 0.2988, 0.7815, 0.7572], ["O", 0.7881, 0.0919, 0.5479], ["O", 0.0138, 0.761, 0.8009], ["O", 0.0301, 0.2094, 0.6346], ["Lu", 0.259, 0.9876, 0.7463], ["O", 0.6354, 0.0833, 0.9761], ["O", 0.0781, 0.4302, 0.8758], ["Y", 0.1949, 0.2669, 0.5944], ["O", 0.8917, 0.0009, 0.6498], ["O", 0.6075, 0.3838, 0.524], ["O", 0.2874, 0.4786, 0.7957], ["O", 0.4378, 0.0173, 0.7795], ["Lu", 0.7012, 0.9404, 0.6582], ["O", 0.6592, 0.1119, 0.4587], ["Y", 0.5569, 0.7175, 0.9086], ["O", 0.9812, 0.5198, 0.6164], ["Y", 0.3447, 0.4946, 0.8627], ["O", 0.5368, 0.1243, 0.8757], ["O", 0.8837, 0.8748, 0.9756], ["O", 0.8326, 0.5486, 0.5493], ["Y", 0.4088, 0.3654, 0.5189], ["O", 0.1446, 0.1693, 0.9754], ["O", 0.6442, 0.1125, 0.6907], ["Lu", 0.6002, 0.2954, 0.9038], ["O", 0.8751, 0.8787, 0.4564], ["O", 0.6941, 0.733, 0.4802], ["O", 0.2754, 0.2802, 0.8621], ["O", 0.6124, 0.638, 0.9737], ["O", 0.2492, 0.4589, 0.5504], ["O", 0.5702, 0.8388, 0.6992], ["Y", 0.61, 0.981, 0.7486], ["O", 0.4908, 0.9704, 0.4936], ["Lu", 0.5509, 0.1859, 0.6258], ["Y", 0.8755, 0.3663, 0.6406], ["Y", 0.6414, 0.5919, 0.5255], ["O", 0.2765, 0.9821, 0.9446], ["O", 0.5163, 0.3201, 0.7664], ["O", 0.4707, 0.603, 0.5677], ["Y", 0.4717, 0.0186, 0.9323], ["O", 0.0332, 0.4893, 0.7928], ["O", 0.4567, 0.8827, 0.8792], ["O", 0.2527, 0.204, 0.4912], ["Y", 0.4108, 0.4852, 0.6238], ["O", 0.0625, 0.8426, 0.8898], ["O", 0.2507, 0.6822, 0.8656], ["O", 0.7578, 0.4709, 0.6862], ["O", 0.69, 0.1007, 0.7979], ["O", 0.7209, 0.2778, 0.6093], ["O", 0.2277, 0.4098, 0.6396], ["Y", 0.0339, 0.4978, 0.5451], ["O", 0.7562, 0.6182, 0.7665], ["O", 0.2939, 0.6811, 0.6314], ["O", 0.6789, 0.7705, 0.5662], ["O", 0.0717, 0.9824, 0.723], ["O", 0.3005, 0.9124, 0.6793], ["O", 0.1263, 0.6832, 0.9692], ["Lu", 0.8114, 0.7884, 0.7913], ["Y", 0.9562, 0.0591, 0.5837], ["Lu", 0.2346, 0.801, 0.9224], ["O", 0.1026, 0.661, 0.452], ["Lu", 0.9809, 0.1254, 0.6913], ["O", 0.7819, 0.2859, 0.874], ["Y", 0.7201, 0.9215, 0.5181], ["Lu", 0.7649, 0.2849, 0.5391], ["Y", 0.5948, 0.5013, 0.797], ["Y", 0.2182, 0.872, 0.6182], ["Lu", 0.1794, 0.3108, 0.9227]]}, "structure_after_r2scan": {"lattice_angstrom": [[10.9, 0.0, 0.0], [0.0, 10.9, 0.0], [0.0, 0.0, 31.54]], "sites_fractional": [["Ga", 0.9791, 0.9892, 0.4295], ["Ga", 0.2783, 0.2479, 0.4342], ["Ga", 0.0314, 0.5118, 0.4325], ["Ga", 0.227, 0.747, 0.4304], ["Ga", 0.5302, 0.0125, 0.4395], ["Ga", 0.7426, 0.2277, 0.4348], ["Ga", 0.4688, 0.5, 0.4338], ["Ga", 0.7646, 0.7617, 0.4306], ["P", 0.1348, 0.3663, 0.3901], ["P", 0.3851, 0.1118, 0.3918], ["P", 0.1196, 0.8806, 0.3866], ["P", 0.3673, 0.6333, 0.3888], ["P", 0.6258, 0.3804, 0.3955], ["P", 0.8744, 0.1279, 0.3869], ["P", 0.6258, 0.875, 0.3897], ["P", 0.8772, 0.616, 0.3914], ["Ga", 0.003, 0.2517, 0.3454], ["Ga", 0.2526, 0.0015, 0.3458], ["Ga", 0.9966, 0.746, 0.346], ["Ga", 0.2505, 0.4987, 0.3453], ["Ga", 0.5031, 0.2525, 0.3489], ["Ga", 0.7484, 0.9984, 0.3453], ["Ga", 0.5013, 0.7526, 0.346], ["Ga", 0.7479, 0.4966, 0.3477], ["P", 0.125, 0.125, 0.3024], ["P", 0.375, 0.375, 0.3024], ["P", 0.125, 0.625, 0.3024], ["P", 0.375, 0.875, 0.3024], ["P", 0.625, 0.125, 0.3024], ["P", 0.875, 0.375, 0.3024], ["P", 0.625, 0.625, 0.3024], ["P", 0.875, 0.875, 0.3024], ["Ga", 0.0, 0.0, 0.2592], ["Ga", 0.25, 0.25, 0.2592], ["Ga", 0.0, 0.5, 0.2592], ["Ga", 0.25, 0.75, 0.2592], ["Ga", 0.5, 0.0, 0.2592], ["Ga", 0.75, 0.25, 0.2592], ["Ga", 0.5, 0.5, 0.2592], ["Ga", 0.75, 0.75, 0.2592], ["P", 0.125, 0.375, 0.216], ["P", 0.375, 0.125, 0.216], ["P", 0.125, 0.875, 0.216], ["P", 0.375, 0.625, 0.216], ["P", 0.625, 0.375, 0.216], ["P", 0.875, 0.125, 0.216], ["P", 0.625, 0.875, 0.216], ["P", 0.875, 0.625, 0.216], ["Ga", 0.0, 0.25, 0.1728], ["Ga", 0.25, 0.0, 0.1728], ["Ga", 0.0, 0.75, 0.1728], ["Ga", 0.25, 0.5, 0.1728], ["Ga", 0.5, 0.25, 0.1728], ["Ga", 0.75, 0.0, 0.1728], ["Ga", 0.5, 0.75, 0.1728], ["Ga", 0.75, 0.5, 0.1728], ["P", 0.125, 0.125, 0.1296], ["P", 0.375, 0.375, 0.1296], ["P", 0.125, 0.625, 0.1296], ["P", 0.375, 0.875, 0.1296], ["P", 0.625, 0.125, 0.1296], ["P", 0.875, 0.375, 0.1296], ["P", 0.625, 0.625, 0.1296], ["P", 0.875, 0.875, 0.1296], ["Ga", 0.9973, 0.0051, 0.0866], ["Ga", 0.2511, 0.256, 0.0847], ["Ga", 0.9963, 0.5031, 0.085], ["Ga", 0.2476, 0.7546, 0.0859], ["Ga", 0.5001, 0.9977, 0.087], ["Ga", 0.7512, 0.2514, 0.0856], ["Ga", 0.4947, 0.4977, 0.0857], ["Ga", 0.7525, 0.7447, 0.0854], ["P", 0.1308, 0.3935, 0.0414], ["P", 0.376, 0.1202, 0.0432], ["P", 0.1263, 0.889, 0.0426], ["P", 0.363, 0.6215, 0.0423], ["P", 0.6199, 0.3711, 0.0418], ["P", 0.8762, 0.1282, 0.0407], ["P", 0.6251, 0.8708, 0.0443], ["P", 0.8673, 0.6178, 0.0373], ["Ga", 0.0152, 0.2531, 0.0027], ["Ga", 0.2252, 0.0365, 0.997], ["Ga", 0.995, 0.7647, 0.0038], ["Ga", 0.2206, 0.5446, 0.9901], ["Ga", 0.5281, 0.2131, 0.0012], ["Ga", 0.7572, 0.9854, 0.0006], ["Ga", 0.501, 0.7373, 0.0048], ["Ga", 0.7041, 0.5125, 0.9938], ["Y", 0.8812, 0.4254, 0.9079], ["O", 0.0454, 0.7705, 0.6347], ["O", 0.1013, 0.6819, 0.5471], ["O", 0.7093, 0.4275, 0.9434], ["O", 0.2741, 0.4745, 0.9398], ["O", 0.9096, 0.8693, 0.5531], ["Y", 0.6447, 0.9742, 0.8519], ["Y", 0.0485, 0.6313, 0.8558], ["O", 0.2644, 0.2384, 0.7646], ["Lu", 0.3619, 0.3979, 0.7323], ["Lu", 0.0372, 0.2282, 0.4905], ["O", 0.5239, 0.6334, 0.6508], ["O", 0.5114, 0.3827, 0.8536], ["Y", 0.1618, 0.627, 0.7641], ["O", 0.4888, 0.3353, 0.6744], ["O", 0.5684, 0.9852, 0.6128], ["O", 0.7516, 0.3731, 0.7808], ["Lu", 0.1307, 0.5819, 0.655], ["Lu", 0.3033, 0.6576, 0.5327], ["O", 0.6116, 0.8397, 0.8026], ["Y", 0.1353, 0.3177, 0.8128], ["O", 0.0141, 0.6287, 0.7127], ["Lu", 0.8682, 0.8237, 0.9091], ["Y", 0.3855, 0.7257, 0.6973], ["Y", 0.6548, 0.3015, 0.7182], ["Y", 0.4249, 0.2035, 0.816], ["O", 0.8761, 0.6344, 0.8911], ["Y", 0.6651, 0.6487, 0.6992], ["O", 0.4456, 0.5653, 0.4881], ["O", 0.6775, 0.874, 0.9135], ["O", 0.4036, 0.2678, 0.5876], ["Lu", 0.0433, 0.9515, 0.8306], ["O", 0.0022, 0.2724, 0.5547], ["O", 0.2249, 0.9452, 0.8149], ["O", 0.8419, 0.9139, 0.8471], ["Lu", 0.8203, 0.2217, 0.8149], ["O", 0.0051, 0.1561, 0.8173], ["Y", 0.034, 0.8135, 0.5001], ["O", 0.0586, 0.0242, 0.4813], ["O", 0.2592, 0.559, 0.7095], ["O", 0.4964, 0.631, 0.8493], ["O", 0.1655, 0.0389, 0.5771], ["O", 0.992, 0.3383, 0.9531], ["O", 0.5057, 0.5654, 0.7387], ["O", 0.248, 0.8162, 0.485], ["O", 0.0429, 0.423, 0.4812], ["O", 0.393, 0.3578, 0.4503], ["Y", 0.8877, 0.4811, 0.7454], ["Y", 0.9578, 0.8229, 0.6945], ["Lu", 0.5099, 0.7753, 0.6009], ["O", 0.4211, 0.7901, 0.9558], ["Y", 0.2997, 0.9902, 0.5167], ["O", 0.457, 0.2332, 0.9491], ["Y", 0.3905, 0.8135, 0.82], ["O", 0.888, 0.2857, 0.7117], ["Lu", 0.8774, 0.7073, 0.5938], ["O", 0.796, 0.8821, 0.7339], ["O", 0.8464, 0.2682, 0.4782], ["O", 0.7907, 0.7551, 0.6536], ["O", 0.3482, 0.8377, 0.5648], ["O", 0.2963, 0.7797, 0.7578], ["O", 0.7873, 0.0921, 0.5485], ["O", 0.0093, 0.7613, 0.801], ["O", 0.0281, 0.2091, 0.6371], ["Lu", 0.2552, 0.98, 0.7472], ["O", 0.6328, 0.0853, 0.976], ["O", 0.0765, 0.4332, 0.8771], ["Y", 0.192, 0.2659, 0.5964], ["O", 0.8915, 0.9992, 0.6514], ["O", 0.6049, 0.3817, 0.5251], ["O", 0.2835, 0.4823, 0.7974], ["O", 0.4327, 0.0209, 0.7795], ["Lu", 0.7, 0.9392, 0.6586], ["O", 0.661, 0.0998, 0.4594], ["Y", 0.5553, 0.7205, 0.9094], ["O", 0.979, 0.5163, 0.6169], ["Y", 0.3411, 0.4963, 0.8641], ["O", 0.5329, 0.1259, 0.8753], ["O", 0.8813, 0.8751, 0.9757], ["O", 0.8302, 0.5434, 0.5493], ["Y", 0.4064, 0.3636, 0.5202], ["O", 0.1428, 0.1695, 0.9761], ["O", 0.6413, 0.1117, 0.6911], ["Lu", 0.5976, 0.2955, 0.9043], ["O", 0.8751, 0.8744, 0.4564], ["O", 0.6911, 0.7335, 0.4811], ["O", 0.2724, 0.2819, 0.8628], ["O", 0.6096, 0.6398, 0.9737], ["O", 0.2452, 0.4551, 0.5522], ["O", 0.5649, 0.8383, 0.6976], ["Y", 0.6023, 0.9793, 0.7484], ["O", 0.4841, 0.9682, 0.4936], ["Lu", 0.5508, 0.1859, 0.627], ["Y", 0.8725, 0.3657, 0.6425], ["Y", 0.6383, 0.5907, 0.5259], ["O", 0.2734, 0.9836, 0.9442], ["O", 0.5122, 0.3238, 0.7677], ["O", 0.4681, 0.5998, 0.5686], ["Y", 0.469, 0.0187, 0.9327], ["O", 0.0288, 0.4906, 0.7944], ["O", 0.4551, 0.8844, 0.8792], ["O", 0.2495, 0.2006, 0.4921], ["Y", 0.4084, 0.4809, 0.6243], ["O", 0.0587, 0.8443, 0.8902], ["O", 0.2475, 0.684, 0.8663], ["O", 0.7542, 0.4688, 0.6879], ["O", 0.6871, 0.1003, 0.7965], ["O", 0.7206, 0.2764, 0.6106], ["O", 0.2261, 0.4073, 0.6418], ["Y", 0.0325, 0.4938, 0.5455], ["O", 0.7521, 0.6182, 0.7674], ["O", 0.2917, 0.6774, 0.6321], ["O", 0.6764, 0.7663, 0.567], ["O", 0.0655, 0.9799, 0.7264], ["O", 0.2932, 0.9069, 0.6802], ["O", 0.1249, 0.6846, 0.9695], ["Lu", 0.8067, 0.7893, 0.7915], ["Y", 0.9533, 0.0582, 0.5853], ["Lu", 0.2304, 0.8014, 0.9234], ["O", 0.0987, 0.6555, 0.4534], ["Lu", 0.9773, 0.1239, 0.6937], ["O", 0.7802, 0.2809, 0.8755], ["Y", 0.7164, 0.922, 0.5191], ["Lu", 0.7652, 0.2867, 0.5403], ["Y", 0.5892, 0.504, 0.7979], ["Y", 0.2146, 0.8674, 0.6186], ["Lu", 0.1786, 0.3114, 0.924]]}, "definitions": "The barrier for holes is the channel's valence edge less the insulator's, and that for electrons is the insulator's conduction edge less the channel's. By our own rule, the glass's valence edge passes over one filled level for every 20 anions, which in oxides usually puts it 0.2 to 0.7 eV under the highest, and with nitrogen can put it further. Its conduction edge passes over up to as many empty levels that are spread over fewer than ten atoms.", "run_times": ["r²SCAN and HSE06 on the channel's crystal in our DFT code (8 atoms): 15 s on 16 vCPUs (AMD EPYC).", "melt, quench and vibrations of the glass with PET-MAD, 6 runs (100 atoms): 1,882 to 2,860 s each on 4 vCPUs (AMD EPYC).", "r²SCAN relaxation of the glass in our DFT code, 6 runs (100 atoms): 301 to 1,227 s each on 16 vCPUs (AMD EPYC, Intel Xeon).", "levels of the glass in our DFT code, once with HSE06 and twice with dielectric-dependent PBE0, 6 runs (100 atoms): 494 to 802 s each on 16 vCPUs (AMD EPYC, Intel Xeon).", "melt and quench of the insulator on the channel with PET-MAD, 10 runs (215 atoms): 1,007 to 3,226 s each on 16 vCPUs (AMD EPYC).", "r²SCAN relaxation of the stack in our DFT code, 10 runs (215 atoms): 233 to 725 s each on 16 vCPUs (AMD EPYC, Intel Xeon)."]}